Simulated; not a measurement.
{"formula": "Ni2Fe3W(PO4)6", "space_group": "R3", "property": "magnetic ground state among collinear orders", "method": {"name": "r²SCAN+U (U = 2.4 eV on Ni, 2.5 eV on Fe and 3 eV on W)", "program": "dft", "known_error": "On oxides and halides with a U in our tests, it told rightly whether a magnet has a net moment or is an antiferromagnet in 158 of 184, missed measured ordered moments by 0.3 μB on average, and gave an order to 10 of 11 that really have none. Its competing phases and elements may have used any of our builds. Put on one zero, their energies agreed within 0.13 meV per atom in nine of ten, but about one magnetic run in fifty ended in another state."}, "notes": ["The moments are spins alone, and a site's is that within a sphere whose radius is about 0.4 of its atom's shortest bond. That holds only a third to three quarters of a 4d or 5d ion's spin.", "A label such as Ni1 counts that element's sites, in the structure's order.", "The values with spin–orbit coupling rest on a further run, with no atom moved and the spins started along c. All the others leave it out.", "The gap in r²SCAN+U may be too narrow, but a U on Mo or W can also open a gap in a crystal that is really a metal.", "The magnetic orders were compared without spin–orbit coupling, which is strong on W, and can change which is lowest."], "caution": "Some of these results are doubtful; see the notes after them.", "structure": {"cell": {"a": 8.59, "c": 20.411}, "sites": [["Ni", "3a", 0, 0, -0.0018], ["Ni", "3a", 0, 0, 0.4956], ["Fe", "3a", 0, 0, 0.1394], ["Fe", "3a", 0, 0, 0.3513], ["Fe", "3a", 0, 0, 0.6385], ["W", "3a", 0, 0, 0.8516], ["P", "9b", 0.0048, 0.2959, 0.2443], ["P", "9b", 0.0345, 0.668, 0.4098], ["O", "9b", 0.001, 0.1987, 0.3064], ["O", "9b", 0.0104, 0.8104, 0.8062], ["O", "9b", 0.0121, 0.1793, 0.9176], ["O", "9b", 0.0177, 0.8349, 0.4221], ["O", "9b", 0.1415, 0.4648, 0.8496], ["O", "9b", 0.1442, 0.6793, 0.3508], ["O", "9b", 0.1673, 0.6824, 0.7358], ["O", "9b", 0.1674, 0.4854, 0.236]], "relaxed_in": "r²SCAN+U (U = 2.4 eV on Ni, 2.5 eV on Fe and 3 eV on W)", "starting_structure": "a calculated one from the Materials Project"}, "values": {"magnetic_order": "ferrimagnetic", "kind_of_order_is_decided_in_this_method": false, "net_moment_μB_per_formula_unit": 0.0, "site_moments_μB": {"Ni1": 1.76, "Ni2": 1.76, "Fe1": 4.0, "Fe2": -4.03, "Fe3": -4.01, "W": 0.44, "O1": -0.08, "O4": -0.03, "O5": 0.08, "O6": -0.07, "O7": 0.07, "O8": -0.03}, "with_spin_orbit": {"sizes_of_spin_moments_μB": {"Ni": 1.76, "Fe": 4.01, "W": 0.42}}, "without_it_on_the_same_k_points": {"sizes_of_spin_moments_μB": {"Ni": 1.76, "Fe": 4.01, "W": 0.44}}, "list_of_orders": [{"order": "the ground state's order (spins opposed in none of the Fe1–Ni1 pairs at 2.88 Å, all of the Fe3–Ni2 pairs at 2.92 Å, all of the Fe2–Ni2 pairs at 2.95 Å, none of the Ni1–W pairs at 2.99 Å and all of the Fe1–Fe2 pairs at 4.32 Å)", "energy_meV_per_magnetic_atom": -11.7}, {"order": "spins opposed in none of the Fe1–Ni1 pairs at 2.88 Å, none of the Fe3–Ni2 pairs at 2.92 Å, none of the Fe2–Ni2 pairs at 2.95 Å, none of the Ni1–W pairs at 2.99 Å and all of the Fe1–Fe2 pairs at 4.32 Å", "energy_meV_per_magnetic_atom": -11.4}, {"order": "spins opposed in none of the Fe1–Ni1 pairs at 2.88 Å, none of the Fe3–Ni2 pairs at 2.92 Å, all of the Fe2–Ni2 pairs at 2.95 Å, none of the Ni1–W pairs at 2.99 Å and none of the Fe1–Fe2 pairs at 4.32 Å", "energy_meV_per_magnetic_atom": -10.6}, {"order": "spins opposed in all of the Fe1–Ni1 pairs at 2.88 Å, none of the Fe3–Ni2 pairs at 2.92 Å, none of the Fe2–Ni2 pairs at 2.95 Å, none of the Ni1–W pairs at 2.99 Å and all of the Fe1–Fe2 pairs at 4.32 Å", "energy_meV_per_magnetic_atom": -9.2}, {"order": "Fe opposed to Ni and W (spins opposed in all of the Fe1–Ni1 pairs at 2.88 Å, all of the Fe3–Ni2 pairs at 2.92 Å, all of the Fe2–Ni2 pairs at 2.95 Å, none of the Ni1–W pairs at 2.99 Å and none of the Fe1–Fe2 pairs at 4.32 Å)", "energy_meV_per_magnetic_atom": -4.7}, {"order": "Ni and Fe opposed to W (spins opposed in none of the Fe1–Ni1 pairs at 2.88 Å, none of the Fe3–Ni2 pairs at 2.92 Å, none of the Fe2–Ni2 pairs at 2.95 Å, all of the Ni1–W pairs at 2.99 Å and none of the Fe1–Fe2 pairs at 4.32 Å)", "energy_meV_per_magnetic_atom": -2.2}, {"order": "parallel spins", "energy_meV_per_magnetic_atom": 0}, {"order": "Fe and W opposed to Ni (spins opposed in all of the Fe1–Ni1 pairs at 2.88 Å, all of the Fe3–Ni2 pairs at 2.92 Å, all of the Fe2–Ni2 pairs at 2.95 Å, all of the Ni1–W pairs at 2.99 Å and none of the Fe1–Fe2 pairs at 4.32 Å)", "energy_meV_per_magnetic_atom": 1.0}]}, "ground_state": {"method": "r²SCAN+U", "program": "dft", "energy_above_hull_meV_per_atom": 29}, "notes_on_the_results": {"notes": ["By their coarse meshes of k-points, the list's energies can be several meV off.", "The magnetic order is undecided, since the lowest states are too close to rank with confidence. One of them has a net moment of 4.0 μB per formula unit, and the values are for another. Spins are parallel out to 2.88 Å, and opposed in all of the Fe3–Ni2 pairs at 2.92 Å and in all of the Fe2–Ni2 pairs at 2.95 Å.", "This is the lowest state found from 85 collinear starts. The list's distances and energies, per Ni or Fe or W atom, are from rougher runs with fewer k-points, on the structure relaxed from parallel spins. With the full k-points, and relaxed only where that promised a gain, this state lies 11.7 meV per Ni or Fe or W atom below parallel spins. Relaxing this order promised next to no gain, so its structure is the one to which the parallel start relaxed. The list leaves out further states, from −10.2 up.", "The electrons with a U may settle in several states, and this is the lowest that a search found in this cell.", "The ground state's band edges weren't searched for again with spin–orbit coupling, so its gap with that may be too wide."]}}